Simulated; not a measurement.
{"formula": "K8AlSb4", "space_group": "Fd-3m", "property": "relaxed structure and formation energy", "method": {"name": "r²SCAN+rVV10", "program": "dft", "known_error": "On compounds with a large volume per atom in our tests, it missed measured formation enthalpies by 0.06 eV per atom and volumes by 1.7% on average. Its competing phases and elements may have used any of our builds. Put on one zero, their energies agreed within 0.13 meV per atom in nine of ten, but about one magnetic run in fifty ended in another state."}, "notes": ["A learned potential took the relaxation's first steps, and DFT finished it. No distortion of lower symmetry was looked for, except any that an order of spins or orbitals brings, so the crystal may be unstable against one.", "The values with spin–orbit coupling rest on a further run, with no atom moved and the spins started along c. All the others leave it out.", "The hull is built from a list of measured and predicted phases of these elements, in the same method. Most of those were relaxed by a learned potential and then loosely by DFT, which in a few left the potential's cell as it was.", "The states at the Fermi level are averaged over about 0.1 eV.", "A label such as K1 counts that element's sites, in the structure's order.", "The formation energy is relative to bcc K, fcc Al and rhombohedral Sb.", "Our list of phases has no other structure of this formula, so none was compared."], "caution": "Some of these results are doubtful; see the notes after them.", "values": {"formation_energy_eV_per_atom": -0.546, "energy_above_hull_meV_per_atom": 29, "cohesive_energy_eV_per_atom": 2.26, "band_gap_eV": 0.0, "states_at_fermi_level_per_eV_per_atom": 1.04, "unenhanced_sommerfeld_coefficient_mJ_per_K2_per_mol_of_atoms": 2.46, "density_g_per_cm3": 2.65, "volume_Å3_per_atom": 39.89, "magnetic_order": "ferromagnetic", "kind_of_order_is_decided_in_this_method": false, "net_moment_μB_per_formula_unit": 0.97, "formation_energy_with_spin_orbit_eV_per_atom": -0.552, "band_gap_with_spin_orbit_eV": 0.0, "dimensions_of_bonding": 3, "is_polar": false, "nearest_neighbours_Å": {"Al–Sb": 2.79, "K–Al": 3.48, "K–Sb": 3.6}, "neighbours": {"K1": "2 Al at 3.48 Å, 6 Sb at 3.66 Å and 6 K at 3.75 Å", "K2": "4 Sb (2 at 3.60 and 2 at 3.65 Å) and 6 K (2 at 3.75 and 4 at 4.07 Å)", "Al": "4 Sb at 2.79 Å and 4 K at 3.48 Å", "Sb": "1 Al at 2.79 Å and 9 K (3 at 3.60, 3 at 3.65 and 3 at 3.66 Å)"}, "lowest_mixture_of_other_formulas": [{"formula": "K9AlSb4", "space_group": "P6_3/mmc", "share_of_atoms": 0.462, "formation_energy_eV_per_atom": -0.574, "structure_is_by_analogy": true}, {"formula": "K6AlSb3", "space_group": "P2_1/m", "share_of_atoms": 0.44, "formation_energy_eV_per_atom": -0.578, "structure_is_by_analogy": true}, {"formula": "K5Sb4", "space_group": "C2/m", "share_of_atoms": 0.099, "formation_energy_eV_per_atom": -0.571, "structure_is_from": "the Materials Project"}], "energy_above_that_mixture_meV_per_atom": 29}, "structure": {"origin_choice": 2, "cell": {"a": 16.068}, "sites": [["K", "16c", 0, 0, 0], ["K", "48f", 0.4025, 0.125, 0.125], ["Al", "8a", 0.125, 0.125, 0.125], ["Sb", "32e", 0.2252, 0.2252, 0.2252]], "relaxed_in": "r²SCAN+rVV10", "before_relaxation": {"source": "a guess, made by putting other elements into another crystal's structure, and relaxing or resizing it with learned potentials", "space_group": "Fd-3m", "origin_choice": 2, "cell": {"a": 16.228}, "sites": [["K", "16c", 0, 0, 0], ["K", "48f", 0.3985, 0.125, 0.125], ["Al", "8a", 0.125, 0.125, 0.125], ["Sb", "32e", 0.2252, 0.2252, 0.2252]]}}, "notes_on_the_results": {"notes": ["The relaxed crystal is itself among the listed phases, one built by analogy with a form of K₈SnSb₄.", "The magnetic order is undecided, since a rougher run with opposed spins, which are slight within the atomic spheres, ended near or below parallel spins and wasn't followed up. DFT often gives a metal weak moments that the real one lacks, so this one's may not be real.", "Its Fermi level lies less than 0.1 eV below a gap of about 0.6 eV, with 2 holes between them for every 26 atoms.", "Its states at the Fermi level have no value with spin–orbit coupling, since the ground state and the further runs with it and without it don't all have the same net moment, which may or may not be the coupling's doing.", "The moments vanish in a run with spin–orbit coupling, so the magnetic order that is given may exist only without it."]}, "run_times": {"relaxation_and_ground_state": ["The learned potential PET-MAD, first guess at the structure, which DFT may not use (26 atoms): 11 s on 4 vCPUs (AMD EPYC).", "r²SCAN+rVV10 single point, 2 runs (26 atoms): 26 s (3×3×3 k-mesh, light settings) and 41 s (2×2×2 k-mesh, spin-polarised) on 4 vCPUs (Intel Xeon).", "r²SCAN+rVV10 single point, 8 runs (spin-polarised, light settings): from 12 s (26 atoms, 3×3×3 k-mesh) to 79 s (52 atoms, 32 k-points) on 16 vCPUs (Intel Xeon), summing to 4.9 min.", "r²SCAN+rVV10 relaxation, 3 runs (26 atoms): from 23 s (5×5×5 k-mesh, 2 steps) to 56 s (5×5×5 k-mesh, spin-polarised, 2 steps) on 16 vCPUs, summing to 1.8 min.", "r²SCAN+rVV10 single point with band energies, 2 runs (26 atoms, 5×5×5 k-mesh, spin-polarised): 50 s (bands at 15 k-points) and 53 s (bands at 20 k-points) on 16 vCPUs (Intel Xeon).", "r²SCAN+rVV10 single point with density of states (26 atoms, 3×3×3 k-mesh, 6×6×6 k-mesh for the density of states, spin-polarised): 40 s on 16 vCPUs (Intel Xeon).", "r²SCAN+rVV10+SOC single point with density of states (26 atoms, 3×3×3 k-mesh, 6×6×6 k-mesh for the density of states): 2.5 min on 16 vCPUs (Intel Xeon).", "Together these used 3.2 vCPU-hours."]}}